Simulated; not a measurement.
{"material": "amorphous SiO₂/largely crystalline HfO₂ with an oxide layer of 75% Dy and 25% Ce", "family": "dipole layers between amorphous silica and largely crystalline hafnia", "design": {"dopant": "Ce", "codopant": "Dy", "share": 75}, "added_cations_1e14_per_cm2": {"Ce": 1.81, "Dy": 5.44}, "method": "Learned potentials made this structure. NEP89 quenched the two films, and PET-MAD relaxed them, and then, with every mass set to 25 u, melted the middle of the stack at 5000 K, held it at 3200 K for 4.5 ps, cooled it to 1400 K in 9 ps and then to 100 K, and relaxed it. r²SCAN in our DFT code at 500 eV (PAW, Γ point, dipole correction) then relaxed it for up to 12 steps, towards 0.12 eV/Å. Atoms tagged 0 stayed where the potentials put them, and those tagged 2 moved as one body. The undoped stacks' and crystalline oxides' values were calculated beforehand in our DFT code, with the same PAW files. A threshold shift is the vacuum step of a blank, which is the same stack with a layer of HfO₂, less this stack's. The learned potential is poor for open 4f shells, so it melted Y in place of Dy, and only the DFT relaxation tells the two apart. There Dy is trivalent, with its 4f electrons held in the core, so their levels are left out of the gap.", "check_against_measurements": "This method missed its check: for six elements, differences between mean shifts were 0.32 V off, where 0.25 was allowed and predicting no change gives 0.44. That supports a large change's direction, and not its size. The other quantities are unchecked. No measured shift was compared for Ce. Measured with Dy alone, in other stacks: about −0.25 V from a 1 nm cap, of which an unknown share reached the interface (Van Elshocht et al., Journal of Vacuum Science and Technology B 27, 209, 2009).", "limits": "There is no silicon channel, gate metal or fixed charge, and the layer was put at the interface by hand. The potentials have no explicit long-range electrostatics. PET-MAD's energies favour large dipoles more than r²SCAN's do, so it probably exaggerates differences between layers. The slab's free faces can set its gap. The melt's height is fixed by an assumed volume for each oxide, which the added thickness mostly repeats.", "note": "This is one small glass. Its step scatters from glass to glass by 0.6 to 1.2 V, depending on the layer, so only the mean of many is a prediction. A state's shares are as our DFT code divides it among the atoms, and another division would give other shares.", "caution": "Some of these results are doubtful; see the notes after them.", "zero_of_the_shifts": "The blank only adds HfO₂ to HfO₂, which should shift nothing, yet its vacuum step lies 0.26 ± 0.05 V from that of the stack with no layer, for an unknown cause. So the zero of these shifts is unsure by about that much, and those from the blank were mostly more negative than the measured ones.", "threshold_shift_of_all_cells_V": {"mean": -0.515, "standard_error": 0.065, "cells": 123, "mean_from_the_stack_with_no_layer": -0.246}, "r2SCAN": {"vacuum_step_hafnia_less_silica_eV": -1.973, "slab_gap_eV": 1.347, "highest_filled_state_shares": {"Si": 0.02, "O": 0.74, "Hf": 0.0, "Dy": 0.0, "Ce": 0.24}, "lowest_empty_state_shares": {"Si": 0.0, "O": 0.04, "Hf": 0.0, "Dy": 0.0, "Ce": 0.95}, "threshold_shift_V": 0.04, "largest_force_left_eV_per_angstrom": 1.349, "dopants": {"Ce": {"effective_coordination_number": 3.72, "oxygen_bond_angstrom": 2.048, "share_of_its_oxygens_on_Si": 0.25, "share_of_its_oxygens_on_Hf": 0.62}, "Dy": {"effective_coordination_number": 5.5, "oxygen_bond_angstrom": 2.297, "share_of_its_oxygens_on_Si": 0.47, "share_of_its_oxygens_on_Hf": 0.67}}, "Si_O_Si_bridges": 41, "oxygens_on_one_Si": 14, "O_O_bonds": 0}, "structure_from_the_learned_potentials": {"cell_angstrom": [10.5, 10.5, 29.0], "elements": "Si O O O O Si Si O O O Si O Si O O Si Si O Si Si O O O O O O O Si O O Si O O O O O O O Si O Si Si O O Si O Si O O O O Si O O O O Si O O O Si O O Si O O Si O O Si Si Si O Hf Hf O O O O O O O O Hf O Hf O O O O O Hf O Hf O Hf O O O O O Hf Hf O O Hf Hf O O O O O Hf Hf O O O O Hf Hf O O O O Hf Hf O O O O Hf Hf O O Hf Hf O Hf Hf O O O Hf O Dy Ce Dy O O Dy O Ce O O Dy O O O O O O O Dy Dy O", "tags": "000001011011011100101010101100101100001101100101011011011110000110100100221222121111112221212121122121112212111222111122122112111222222112212211111111111111111111111", "positions_angstrom": [[2.89, 8.423, 5.635], [7.888, 6.806, 5.983], [8.286, 2.009, 6.961], [9.665, 8.575, 5.487], [4.387, 8.602, 5.06], [0.268, 1.18, 14.967], [6.776, 9.222, 8.516], [4.212, 3.582, 9.565], [0.19, 4.919, 12.98], [8.072, 8.752, 7.652], [0.889, 9.22, 13.619], [10.464, 5.641, 10.434], [1.938, 3.24, 6.702], [7.027, 0.057, 9.355], [7.303, 8.325, 14.559], [9.032, 5.23, 9.766], [1.843, 8.073, 8.176], [3.144, 2.26, 6.222], [6.767, 6.843, 14.035], [1.388, 6.0, 6.177], [5.952, 2.007, 10.471], [4.971, 0.527, 5.47], [0.748, 8.683, 12.112], [1.742, 9.541, 5.278], [8.689, 3.649, 10.074], [8.966, 5.626, 8.171], [7.858, 6.015, 10.538], [8.967, 2.613, 11.305], [0.643, 9.047, 7.635], [0.4, 2.81, 6.398], [0.658, 1.293, 9.862], [2.182, 4.626, 5.939], [10.174, 8.46, 14.35], [2.933, 9.9, 11.516], [7.006, 9.18, 5.225], [5.868, 2.868, 5.914], [1.496, 6.551, 7.708], [10.315, 5.756, 5.879], [1.616, 9.251, 10.871], [6.556, 8.091, 9.698], [8.16, 8.385, 6.058], [6.75, 0.641, 10.844], [8.225, 1.126, 11.389], [10.125, 0.452, 6.007], [8.85, 5.644, 6.548], [2.224, 1.728, 9.92], [0.329, 9.528, 6.097], [1.958, 8.141, 9.749], [4.987, 1.571, 7.973], [10.499, 2.187, 11.037], [2.022, 6.417, 12.31], [9.874, 1.693, 6.979], [0.567, 10.252, 10.22], [8.459, 8.431, 11.571], [2.157, 7.042, 5.2], [6.43, 7.093, 12.427], [7.334, 7.454, 11.002], [2.027, 4.184, 10.924], [0.498, 0.324, 13.579], [5.635, 9.435, 7.39], [4.702, 1.822, 6.381], [6.578, 3.609, 8.276], [3.113, 8.473, 7.252], [1.078, 5.323, 11.612], [4.717, 2.676, 15.867], [1.97, 3.516, 8.287], [2.634, 3.298, 9.736], [10.328, 1.296, 8.464], [8.047, 4.34, 6.084], [5.468, 2.692, 9.082], [7.188, 3.207, 6.806], [5.518, 9.542, 5.776], [3.479, 2.15, 22.113], [10.478, 0.679, 23.506], [9.613, 6.714, 17.253], [6.974, 2.149, 22.117], [5.223, 4.637, 23.883], [5.229, 7.078, 23.934], [1.646, 8.418, 20.312], [5.23, 9.886, 23.879], [9.896, 2.581, 17.899], [8.023, 3.215, 15.687], [6.695, 2.803, 17.852], [3.584, 7.803, 19.624], [7.615, 6.096, 17.446], [0.133, 3.801, 19.224], [10.475, 4.677, 21.926], [10.473, 7.401, 22.12], [10.484, 9.928, 21.922], [0.364, 2.788, 14.862], [1.731, 9.883, 23.877], [2.725, 5.892, 17.184], [3.476, 4.678, 21.927], [3.697, 4.496, 19.642], [10.476, 2.152, 22.12], [5.134, 1.3, 17.189], [8.617, 8.614, 20.311], [3.477, 7.398, 22.123], [8.724, 4.637, 23.881], [2.502, 6.108, 19.298], [6.981, 7.396, 22.114], [2.969, 0.954, 19.817], [6.908, 9.803, 19.719], [4.973, 6.118, 19.921], [1.731, 1.825, 23.929], [3.479, 0.679, 23.504], [8.386, 1.695, 16.951], [8.722, 7.081, 23.94], [10.012, 5.622, 15.631], [8.624, 3.197, 12.742], [8.179, 0.802, 19.197], [3.483, 9.923, 21.922], [6.977, 5.931, 23.51], [8.725, 3.267, 22.408], [3.268, 9.741, 18.845], [5.232, 3.299, 20.313], [5.538, 0.816, 19.417], [1.953, 3.224, 20.252], [6.976, 0.681, 23.508], [8.726, 8.517, 22.405], [5.327, 8.598, 20.376], [1.724, 4.633, 23.882], [8.73, 9.89, 23.873], [3.365, 1.918, 18.156], [9.265, 4.178, 14.325], [1.726, 8.514, 22.405], [3.894, 7.622, 17.543], [1.074, 0.599, 19.55], [4.261, 7.504, 10.969], [5.224, 1.83, 23.936], [5.226, 3.269, 22.408], [5.23, 8.515, 22.406], [1.72, 7.076, 23.935], [6.977, 9.927, 21.925], [10.472, 5.929, 23.511], [7.008, 2.412, 19.77], [4.378, 4.726, 17.711], [1.727, 3.267, 22.406], [3.474, 5.929, 23.513], [10.14, 8.627, 17.971], [8.724, 1.83, 23.935], [6.978, 4.674, 21.926], [0.014, 9.415, 19.734], [1.649, 4.21, 17.805], [6.252, 4.56, 16.227], [4.312, 8.527, 12.406], [2.433, 2.964, 16.191], [1.506, 0.807, 15.973], [9.963, 5.638, 18.817], [8.462, 9.682, 13.202], [4.313, 10.122, 16.287], [2.325, 9.321, 16.732], [6.84, 0.289, 16.746], [9.308, 0.681, 15.455], [7.01, 6.587, 19.629], [5.487, 6.663, 15.059], [2.29, 8.761, 14.325], [1.354, 7.27, 16.591], [2.6, 5.04, 15.393], [6.224, 10.171, 12.02], [8.705, 3.373, 20.255], [7.606, 5.491, 14.3], [5.928, 8.572, 16.406], [1.216, 6.447, 14.347], [6.821, 8.411, 18.339]]}, "structure_after_r2SCAN": {"cell_angstrom": [10.5, 10.5, 29.0], "elements": "Si O O O O Si Si O O O Si O Si O O Si Si O Si Si O O O O O O O Si O O Si O O O O O O O Si O Si Si O O Si O Si O O O O Si O O O O Si O O O Si O O Si O O Si O O Si Si Si O Hf Hf O O O O O O O O Hf O Hf O O O O O Hf O Hf O Hf O O O O O Hf Hf O O Hf Hf O O O O O Hf Hf O O O O Hf Hf O O O O Hf Hf O O O O Hf Hf O O Hf Hf O Hf Hf O O O Hf O Dy Ce Dy O O Dy O Ce O O Dy O O O O O O O Dy Dy O", "tags": "000001011011011100101010101100101100001101100101011011011110000110100100221222121111112221212121122121112212111222111122122112111222222112212211111111111111111111111", "positions_angstrom": [[2.89, 8.423, 5.635], [7.888, 6.806, 5.983], [8.286, 2.009, 6.961], [9.665, 8.575, 5.487], [4.387, 8.602, 5.06], [0.293, 1.56, 14.661], [6.776, 9.222, 8.516], [4.237, 3.581, 9.544], [0.276, 5.254, 12.737], [8.072, 8.752, 7.652], [0.861, 9.552, 13.599], [10.66, 5.612, 10.19], [1.938, 3.24, 6.702], [7.045, 0.101, 9.286], [7.267, 8.535, 14.348], [9.139, 5.286, 9.725], [1.843, 8.073, 8.176], [3.144, 2.26, 6.222], [6.7, 7.085, 13.839], [1.388, 6.0, 6.177], [5.998, 2.054, 10.448], [4.971, 0.527, 5.47], [0.893, 8.699, 12.204], [1.742, 9.541, 5.278], [8.702, 3.741, 9.991], [8.966, 5.626, 8.171], [8.136, 6.19, 10.594], [9.049, 2.709, 11.192], [0.643, 9.047, 7.635], [0.4, 2.81, 6.398], [0.691, 1.31, 9.83], [2.182, 4.626, 5.939], [10.126, 8.886, 14.369], [3.148, 9.646, 11.264], [7.006, 9.18, 5.225], [5.868, 2.868, 5.914], [1.496, 6.551, 7.708], [10.315, 5.756, 5.879], [1.657, 9.253, 10.869], [6.63, 8.192, 9.798], [8.16, 8.385, 6.058], [6.843, 0.718, 10.777], [8.338, 1.228, 11.263], [10.125, 0.452, 6.007], [8.85, 5.644, 6.548], [2.284, 1.664, 9.845], [0.329, 9.528, 6.097], [1.902, 8.091, 9.761], [4.987, 1.571, 7.973], [10.59, 2.321, 10.937], [2.318, 6.442, 11.915], [9.874, 1.693, 6.979], [0.603, 10.301, 10.328], [8.626, 8.563, 11.682], [2.157, 7.042, 5.2], [6.37, 7.228, 12.2], [7.551, 7.611, 11.034], [2.12, 4.09, 10.924], [0.578, 0.637, 13.315], [5.635, 9.435, 7.39], [4.702, 1.822, 6.381], [6.578, 3.609, 8.276], [3.113, 8.473, 7.252], [1.213, 5.348, 11.394], [4.766, 3.031, 15.496], [1.97, 3.516, 8.287], [2.684, 3.24, 9.691], [10.328, 1.296, 8.464], [8.047, 4.34, 6.084], [5.485, 2.697, 9.056], [7.188, 3.207, 6.806], [5.518, 9.542, 5.776], [3.561, 2.63, 21.672], [10.56, 1.16, 23.066], [9.71, 7.206, 16.816], [7.057, 2.63, 21.677], [5.306, 5.117, 23.442], [5.312, 7.559, 23.493], [1.73, 8.853, 19.874], [5.313, 10.367, 23.438], [10.033, 2.973, 17.482], [8.133, 3.583, 15.455], [6.743, 3.15, 17.491], [3.68, 8.155, 19.249], [7.74, 6.355, 17.161], [0.208, 4.25, 18.795], [10.558, 5.158, 21.485], [10.555, 7.881, 21.68], [10.566, 10.409, 21.481], [0.456, 3.156, 14.524], [1.813, 10.364, 23.436], [2.882, 6.259, 16.741], [3.558, 5.159, 21.487], [3.69, 4.81, 19.164], [10.559, 2.633, 21.679], [5.175, 1.687, 16.826], [8.709, 9.073, 19.859], [3.559, 7.879, 21.683], [8.807, 5.118, 23.441], [2.599, 6.502, 18.861], [7.063, 7.877, 21.674], [3.181, 1.306, 19.495], [7.012, 10.154, 19.192], [5.02, 6.515, 19.49], [1.813, 2.306, 23.489], [3.562, 1.16, 23.064], [8.458, 2.045, 16.667], [8.805, 7.562, 23.5], [10.072, 6.03, 15.245], [8.727, 3.349, 12.603], [8.296, 1.219, 18.784], [3.565, 10.404, 21.482], [7.059, 6.411, 23.069], [8.807, 3.748, 21.968], [3.468, 10.15, 18.513], [5.33, 3.762, 19.885], [5.635, 1.212, 19.128], [1.963, 3.716, 19.859], [7.058, 1.162, 23.068], [8.808, 8.997, 21.965], [5.449, 8.998, 19.946], [1.806, 5.114, 23.441], [8.813, 10.37, 23.433], [3.529, 2.422, 17.891], [9.302, 4.504, 14.101], [1.808, 8.995, 21.965], [3.908, 8.057, 17.122], [1.276, 0.992, 19.15], [4.432, 6.743, 9.428], [5.307, 2.311, 23.495], [5.308, 3.75, 21.967], [5.312, 8.996, 21.966], [1.803, 7.556, 23.495], [7.06, 10.407, 21.484], [10.554, 6.41, 23.071], [7.069, 2.794, 19.406], [4.513, 5.13, 17.299], [1.81, 3.748, 21.965], [3.556, 6.409, 23.072], [10.372, 9.188, 17.517], [8.807, 2.31, 23.494], [7.06, 5.155, 21.486], [0.118, 9.902, 19.336], [1.879, 4.584, 17.448], [6.346, 4.919, 15.962], [4.184, 7.613, 10.942], [2.524, 3.319, 15.798], [1.476, 1.168, 15.726], [10.18, 6.107, 18.327], [8.344, 10.04, 13.163], [4.246, 10.561, 15.991], [2.253, 9.698, 16.502], [6.864, 0.594, 16.482], [9.301, 1.077, 15.08], [7.062, 6.892, 19.235], [5.453, 6.866, 14.867], [2.239, 9.118, 14.344], [1.358, 7.526, 16.281], [2.652, 5.395, 14.961], [6.41, 10.262, 11.966], [8.771, 3.834, 19.816], [7.614, 5.771, 14.036], [5.821, 8.954, 16.046], [1.282, 6.801, 14.005], [6.867, 8.699, 17.886]]}, "notes_on_the_results": {"known_limit": "Where our DFT code holds a lanthanide's 4f shell in the core, it uses pslibrary's PAW files with an added f projector. That projector was set by agreement with VASP, so a repeat in VASP isn't wholly independent. "}, "run_times": ["melt and quench of 2 cells with the learned potential PET-MAD, 64 runs (165 atoms): 2,135 to 6,013 s each on 4 vCPUs (AMD EPYC, Intel Xeon).", "r²SCAN relaxation in our DFT code, 128 runs (165 atoms): 300 to 4,334 s each on 16 vCPUs (AMD EPYC, Intel Xeon).", "HSE06 single point in our DFT code, 4 runs (165 atoms): 596 to 1,143 s each on 16 vCPUs (AMD EPYC, Intel Xeon)."]}